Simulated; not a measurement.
{"material": "YS on Si(111)", "family": "metallic compounds on silicon and germanium", "design": {"semiconductor": "Si", "face": "(111)", "contact": "YS"}, "name": "YS on Si(111)", "semiconductor": "Si", "semiconductor_face": "(111)", "contact": "YS", "contact_structure": "relaxed from COD 1539528", "contact_space_group": "Fm-3m", "spin": "none, so any magnetic order is left out", "terminating_element": null, "segregated_element": null, "method": "Periodic cells of alternating semiconductor and contact, each with two interfaces and its own orientation of the contact, which takes the strain. The learned potential PET-MAD chose each cell's endings and arrangement. Our DFT code then relaxed all but the semiconductor's middle in r²SCAN (PAW, 480 eV). A barrier joins r²SCAN's Fermi level to the bulk's HSE06 band edges through the electrostatic potential in that middle, with spin–orbit coupling in the valence edge. It and the interface energy are means of the cell's two interfaces. The interface energy is against the bulk semiconductor and the strained contact, whose strain energy is the learned potential's, at the chemical potentials given, which are in the middle of any range that is left free, and against the pure element for any added atoms. That with no reservoir has each cell at the potentials that favour it least, of those that the two crystals allow. A relaxation has settled once its forces are under 0.12 eV/Å and the next step promises under 0.03 eV, or once they are under 0.35 eV/Å and two steps have gained under 0.03 eV.", "check_against_measurements": {"summary": "This method failed its comparison with measurements on such contacts. Against published barriers of 12 compound contacts on Si and Ge, half of them sputtered nitrides and most with one reading, it was 0.30 eV off (root mean square). The difference between two contacts was 0.36 eV off, which is worse than the 0.26 eV of predicting none, and had the right sign in only 7 of 18 pairs that differ by 0.2 eV or more. Three of the nitrides, including the worst miss, had an amorphous layer at the interface, which the calculation lacks, but it fails without them too. SiGe and interface energies are unchecked. So these values are this method's, and aren't known to be a real contact's.", "properties": {}}, "notes": ["every interface is clean and at 0 K; the search lets the outer 3 to 4 Å of each crystal mix, which for a reactive metal can take up most or all of the contact, as that may be only 11 Å thick", "the search is short and can miss the lowest arrangement, and the barriers have no image lowering or band bending", "the k-mesh is shifted to leave out the zone's centre, so states at a band's very edge aren't sampled; a negative barrier means that the Fermi level lies in the band, and its size is rough", "VASP supplied the band edges' small steps from the k-mesh to the true extrema, and the spin–orbit shift"], "electron_barrier_eV": 0.35, "hole_barrier_eV": 0.77, "hse06_band_gap_eV": 1.12, "interface_energy_J_per_m2": 0.52, "interface_energy_with_no_reservoir_J_per_m2": 0.91, "values_are": "means over the cells", "cells_without_a_result": 0, "barrier_standard_error_eV": 0.09, "barrier_standard_error_is": "from these cells' scatter", "chemical_potentials_against_the_elements_eV": {"Si": 0.0, "Y": -2.28, "S": -2.28}, "cells": [{"contact_face": "(111)", "contact_strains_percent": [-1.6, -1.6], "area_angstrom2": 38.4, "formula": "S12Si48Y13", "electron_barrier_eV": 0.18, "hole_barrier_eV": 0.94, "interface_energy_J_per_m2": 0.51, "k_mesh": [6, 6, 1], "largest_force_eV_per_angstrom": 0.086, "relaxation_settled": true, "thickest_mixed_layer_angstrom": 0.0, "contact_atoms": 25, "contact_atoms_over_3.6_angstrom_from_the_semiconductors": 21, "structure_from_the_learned_potential": {"lattice_angstrom": [[0.0, 6.662, 0.0], [-5.77, -3.331, 0.0], [-0.035, -0.007, 39.648]], "species": ["Y", "Y", "Y", "S", "S", "S", "Y", "Y", "Si", "Si", "Si", "Si", "Si", "Si", "Si", "Si", "Si", "Si", "Si", "Si", "Si", "Si", "Si", "Si", "Si", "Si", "Si", "Si", "Si", "Si", "Si", "Si", "Si", "Si", "Si", "Si", "Si", "Si", "Si", "Si", "Si", "Si", "Si", "Si", "Si", "Si", "Si", "Si", "Si", "Si", "Si", "Si", "Si", "Si", "Si", "Si", "Y", "Y", "S", "S", "S", "Y", "Y", "Y", "S", "S", "S", "Y", "Y", "Y", "S", "S", "S"], "cartesian_positions_angstrom": [[-1.913, -1.077, -16.59], [-3.81, 2.21, -16.589], [-0.015, 2.211, -16.59], [-3.869, -0.014, -14.939], [-1.914, 3.374, -14.941], [-5.728, 3.317, -14.939], [-3.837, 4.448, -13.28], [-5.761, 1.118, -13.278], [-1.915, -1.057, -11.425], [-3.797, 2.204, -11.424], [-0.033, 2.203, -11.428], [-3.867, -0.01, -10.59], [-5.733, 3.323, -10.589], [-1.913, 3.369, -10.588], [-3.841, -0.001, -8.231], [-5.762, 3.332, -8.23], [-1.914, 3.336, -8.23], [-1.917, 1.112, -7.465], [-3.84, 4.44, -7.464], [-5.761, 1.111, -7.464], [-1.923, 1.11, -5.104], [-3.846, -2.221, -5.104], [0.0, 4.442, -5.104], [0.0, 2.221, -4.318], [-1.923, -1.11, -4.318], [-3.846, 2.221, -4.318], [0.0, 2.221, -1.963], [-1.923, -1.11, -1.963], [-3.846, 2.221, -1.963], [-3.846, 0.0, -1.178], [0.0, 6.662, -1.178], [-1.923, 3.331, -1.178], [-3.846, 0.0, 1.178], [0.0, 6.662, 1.178], [-1.923, 3.331, 1.178], [-1.923, 1.11, 1.963], [-3.846, -2.221, 1.963], [0.0, 4.442, 1.963], [-1.923, 1.11, 4.318], [-3.846, -2.221, 4.318], [0.0, 4.442, 4.318], [0.0, 2.221, 5.104], [-1.923, -1.11, 5.104], [-3.846, 2.221, 5.104], [-1.927, 5.551, 7.462], [-3.849, 2.217, 7.462], [-5.776, -1.116, 7.464], [-3.851, -0.003, 8.228], [-1.93, 3.332, 8.229], [-5.773, 3.324, 8.231], [-1.967, 3.347, 10.587], [-3.832, 0.015, 10.588], [-0.015, 6.626, 10.591], [-3.905, -2.198, 11.423], [-0.016, 4.387, 11.427], [-1.896, 1.135, 11.428], [-1.943, -1.114, 13.278], [-3.869, 2.219, 13.278], [-3.835, 0.014, 14.939], [-0.021, 6.622, 14.94], [-1.978, 3.346, 14.942], [-3.894, -2.209, 16.588], [-0.02, 4.406, 16.587], [-1.918, 1.121, 16.589], [-1.944, -1.113, 18.184], [-0.021, 2.218, 18.205], [-3.868, 2.218, 18.184], [-0.021, -0.003, 19.821], [-3.868, -0.004, 19.821], [-1.944, 3.328, 19.822], [-3.87, -2.223, 21.465], [-1.946, 1.108, 21.445], [-0.024, 4.44, 21.464]]}, "structure_relaxed_in_r2scan": {"lattice_angstrom": [[0.0, 6.662, 0.0], [-5.77, -3.331, 0.0], [-0.034, 0.001, 39.665]], "species": ["Y", "Y", "Y", "S", "S", "S", "Y", "Y", "Si", "Si", "Si", "Si", "Si", "Si", "Si", "Si", "Si", "Si", "Si", "Si", "Si", "Si", "Si", "Si", "Si", "Si", "Si", "Si", "Si", "Si", "Si", "Si", "Si", "Si", "Si", "Si", "Si", "Si", "Si", "Si", "Si", "Si", "Si", "Si", "Si", "Si", "Si", "Si", "Si", "Si", "Si", "Si", "Si", "Si", "Si", "Si", "Y", "Y", "S", "S", "S", "Y", "Y", "Y", "S", "S", "S", "Y", "Y", "Y", "S", "S", "S"], "cartesian_positions_angstrom": [[-1.898, -1.06, -16.584], [-3.769, 2.174, -16.601], [-0.068, 2.22, -16.57], [-3.858, -0.019, -14.978], [-1.916, 3.354, -14.963], [-5.726, 3.323, -14.984], [-3.835, 4.444, -13.354], [-5.759, 1.115, -13.346], [-1.918, -1.063, -11.444], [-3.813, 2.211, -11.443], [-0.028, 2.206, -11.445], [-3.864, -0.01, -10.597], [-5.734, 3.32, -10.596], [-1.915, 3.364, -10.599], [-3.842, 0.006, -8.24], [-5.773, 3.338, -8.239], [-1.922, 3.334, -8.24], [-1.919, 1.114, -7.46], [-3.842, 4.442, -7.464], [-5.763, 1.112, -7.464], [-1.923, 1.11, -5.104], [-3.846, -2.221, -5.104], [0.0, 4.442, -5.104], [0.0, 2.221, -4.318], [-1.923, -1.11, -4.318], [-3.846, 2.221, -4.318], [0.0, 2.221, -1.963], [-1.923, -1.11, -1.963], [-3.846, 2.221, -1.963], [-3.846, 0.0, -1.178], [0.0, 6.662, -1.178], [-1.923, 3.331, -1.178], [-3.846, 0.0, 1.178], [0.0, 6.662, 1.178], [-1.923, 3.331, 1.178], [-1.923, 1.11, 1.963], [-3.846, -2.221, 1.963], [0.0, 4.442, 1.963], [-1.923, 1.11, 4.318], [-3.846, -2.221, 4.318], [0.0, 4.442, 4.318], [0.0, 2.221, 5.104], [-1.923, -1.11, 5.104], [-3.846, 2.221, 5.104], [-1.93, 5.55, 7.463], [-3.854, 2.221, 7.463], [-5.775, -1.111, 7.46], [-3.851, -0.004, 8.238], [-1.922, 3.325, 8.238], [-5.773, 3.331, 8.239], [-1.961, 3.344, 10.594], [-3.83, 0.012, 10.596], [-0.01, 6.63, 10.597], [-3.882, -2.208, 11.441], [-0.008, 4.396, 11.442], [-1.896, 1.127, 11.444], [-1.937, -1.114, 13.343], [-3.861, 2.22, 13.35], [-3.837, 0.019, 14.973], [-0.01, 6.639, 14.959], [-1.97, 3.34, 14.98], [-3.927, -2.173, 16.596], [-0.027, 4.39, 16.578], [-1.858, 1.111, 16.566], [-1.95, -1.118, 18.2], [-0.012, 2.228, 18.212], [-3.87, 2.231, 18.215], [-0.119, 0.069, 19.82], [-3.865, 0.0, 19.829], [-1.84, 3.262, 19.839], [-3.859, -2.231, 21.443], [-1.948, 1.104, 21.447], [-0.01, 4.45, 21.459]]}}, {"contact_face": "(111)", "contact_strains_percent": [-1.6, -1.6], "area_angstrom2": 38.4, "formula": "S12Si48Y13", "electron_barrier_eV": 0.4, "hole_barrier_eV": 0.72, "interface_energy_J_per_m2": 0.4, "k_mesh": [6, 6, 1], "largest_force_eV_per_angstrom": 0.057, "relaxation_settled": true, "thickest_mixed_layer_angstrom": 0.0, "contact_atoms": 25, "contact_atoms_over_3.6_angstrom_from_the_semiconductors": 21, "structure_from_the_learned_potential": {"lattice_angstrom": [[0.0, 6.662, 0.0], [-5.77, -3.331, 0.0], [-1.94, 1.1, 40.052]], "species": ["Y", "Y", "Y", "S", "S", "S", "Y", "Y", "Si", "Si", "Si", "Si", "Si", "Si", "Si", "Si", "Si", "Si", "Si", "Si", "Si", "Si", "Si", "Si", "Si", "Si", "Si", "Si", "Si", "Si", "Si", "Si", "Si", "Si", "Si", "Si", "Si", "Si", "Si", "Si", "Si", "Si", "Si", "Si", "Si", "Si", "Si", "Si", "Si", "Si", "Si", "Si", "Si", "Si", "Si", "Si", "Y", "Y", "S", "S", "S", "Y", "Y", "Y", "S", "S", "S", "Y", "Y", "Y", "S", "S", "S"], "cartesian_positions_angstrom": [[-1.897, 5.568, -16.782], [-5.765, -1.131, -16.781], [-3.862, 2.237, -16.784], [-1.934, 1.123, -15.152], [-5.765, 1.098, -15.15], [-3.825, 4.455, -15.152], [-1.921, 3.332, -13.506], [-3.843, 0.003, -13.508], [-3.807, 2.203, -11.499], [-1.945, 5.535, -11.497], [-5.76, -1.077, -11.499], [-5.76, 3.332, -10.718], [-3.837, 0.001, -10.537], [-1.912, 3.331, -10.537], [-5.763, 3.333, -8.324], [-3.841, 0.002, -8.206], [-1.917, 3.333, -8.206], [-3.861, 4.431, -7.463], [-1.898, 1.1, -7.463], [-5.765, 1.136, -7.463], [-1.923, 1.11, -5.104], [-3.846, -2.221, -5.104], [0.0, 4.442, -5.104], [0.0, 2.221, -4.318], [-1.923, -1.11, -4.318], [-3.846, 2.221, -4.318], [0.0, 2.221, -1.963], [-1.923, -1.11, -1.963], [-3.846, 2.221, -1.963], [-3.846, 0.0, -1.178], [0.0, 6.662, -1.178], [-1.923, 3.331, -1.178], [-3.846, 0.0, 1.178], [0.0, 6.662, 1.178], [-1.923, 3.331, 1.178], [-1.923, 1.11, 1.963], [-3.846, -2.221, 1.963], [0.0, 4.442, 1.963], [-1.923, 1.11, 4.318], [-3.846, -2.221, 4.318], [0.0, 4.442, 4.318], [0.0, 2.221, 5.104], [-1.923, -1.11, 5.104], [-3.846, 2.221, 5.104], [-1.91, 5.562, 7.464], [-5.776, -1.134, 7.463], [-3.872, 2.231, 7.463], [-1.93, 3.33, 8.205], [-3.853, -0.002, 8.205], [-5.776, 3.329, 8.323], [-1.935, 3.329, 10.538], [-3.858, -0.002, 10.538], [-0.012, 6.66, 10.713], [-1.964, 1.124, 11.497], [-3.832, 4.454, 11.499], [-0.012, 4.406, 11.498], [-3.862, -0.004, 13.504], [-1.938, 3.325, 13.506], [-3.846, 2.209, 15.149], [-1.952, 5.54, 15.149], [-0.014, 2.236, 15.15], [-1.915, 1.093, 16.782], [-3.882, 4.425, 16.781], [-0.015, 4.462, 16.781], [-1.936, 3.328, 18.389], [-3.859, -0.003, 18.388], [-0.012, 6.659, 18.403], [-0.012, 2.216, 20.025], [-1.935, 5.548, 20.025], [-3.859, 2.215, 20.026], [-3.858, 4.438, 21.663], [-0.012, 4.437, 21.664], [-1.935, 1.107, 21.649]]}, "structure_relaxed_in_r2scan": {"lattice_angstrom": [[0.0, 6.662, 0.0], [-5.77, -3.331, 0.0], [-1.954, 1.114, 40.004]], "species": ["Y", "Y", "Y", "S", "S", "S", "Y", "Y", "Si", "Si", "Si", "Si", "Si", "Si", "Si", "Si", "Si", "Si", "Si", "Si", "Si", "Si", "Si", "Si", "Si", "Si", "Si", "Si", "Si", "Si", "Si", "Si", "Si", "Si", "Si", "Si", "Si", "Si", "Si", "Si", "Si", "Si", "Si", "Si", "Si", "Si", "Si", "Si", "Si", "Si", "Si", "Si", "Si", "Si", "Si", "Si", "Y", "Y", "S", "S", "S", "Y", "Y", "Y", "S", "S", "S", "Y", "Y", "Y", "S", "S", "S"], "cartesian_positions_angstrom": [[-1.898, 5.574, -16.726], [-5.775, -1.138, -16.726], [-3.879, 2.243, -16.74], [-1.932, 1.118, -15.128], [-5.766, 1.112, -15.128], [-3.843, 4.442, -15.129], [-1.917, 3.329, -13.512], [-3.839, -0.0, -13.512], [-3.822, 2.209, -11.483], [-1.953, 5.54, -11.48], [-5.772, -1.075, -11.48], [-5.767, 3.332, -10.71], [-3.845, 0.002, -10.536], [-1.923, 3.332, -10.536], [-5.771, 3.332, -8.324], [-3.847, 0.002, -8.202], [-1.925, 3.332, -8.202], [-3.863, 4.43, -7.464], [-1.9, 1.098, -7.464], [-5.767, 1.131, -7.464], [-1.923, 1.11, -5.104], [-3.846, -2.221, -5.104], [0.0, 4.442, -5.104], [0.0, 2.221, -4.318], [-1.923, -1.11, -4.318], [-3.846, 2.221, -4.318], [0.0, 2.221, -1.963], [-1.923, -1.11, -1.963], [-3.846, 2.221, -1.963], [-3.846, 0.0, -1.178], [0.0, 6.662, -1.178], [-1.923, 3.331, -1.178], [-3.846, 0.0, 1.178], [0.0, 6.662, 1.178], [-1.923, 3.331, 1.178], [-1.923, 1.11, 1.963], [-3.846, -2.221, 1.963], [0.0, 4.442, 1.963], [-1.923, 1.11, 4.318], [-3.846, -2.221, 4.318], [0.0, 4.442, 4.318], [0.0, 2.221, 5.104], [-1.923, -1.11, 5.104], [-3.846, 2.221, 5.104], [-1.907, 5.563, 7.464], [-5.776, -1.132, 7.464], [-3.871, 2.23, 7.464], [-1.926, 3.328, 8.2], [-3.847, -0.005, 8.2], [-5.769, 3.329, 8.322], [-1.928, 3.326, 10.534], [-3.85, -0.004, 10.534], [-0.006, 6.659, 10.708], [-1.952, 1.119, 11.481], [-3.82, 4.451, 11.478], [-0.001, 4.403, 11.479], [-3.857, -0.001, 13.512], [-1.935, 3.328, 13.512], [-3.842, 2.208, 15.129], [-1.931, 5.547, 15.129], [-0.008, 2.215, 15.128], [-1.895, 1.084, 16.741], [-3.876, 4.415, 16.726], [-0.0, 4.465, 16.726], [-1.928, 3.326, 18.366], [-3.854, -0.009, 18.365], [0.0, 6.651, 18.389], [-0.024, 2.207, 20.003], [-1.934, 5.564, 20.003], [-3.866, 2.221, 20.003], [-3.875, 4.45, 21.64], [-0.032, 4.445, 21.64], [-1.959, 1.12, 21.616]]}}, {"contact_face": "(111)", "contact_strains_percent": [-1.6, -1.6], "area_angstrom2": 89.7, "formula": "S28Si112Y29", "electron_barrier_eV": 0.48, "hole_barrier_eV": 0.64, "interface_energy_J_per_m2": 0.66, "k_mesh": [4, 4, 1], "largest_force_eV_per_angstrom": 0.058, "relaxation_settled": true, "thickest_mixed_layer_angstrom": 0.0, "contact_atoms": 57, "contact_atoms_over_3.6_angstrom_from_the_semiconductors": 49, "structure_from_the_learned_potential": {"lattice_angstrom": [[-1.923, 9.993, 0.0], [-7.693, -6.662, 0.0], [3.924, 0.846, 40.088]], "species": ["Y", "Y", "Y", "Y", "Y", "Y", "Y", "S", "S", "S", "S", "S", "S", "S", "Y", "Y", "Y", "Y", "Si", "Si", "Si", "Si", "Si", "Si", "Si", "Si", "Si", "Si", "Si", "Si", "Si", "Si", "Si", "Si", "Si", "Si", "Si", "Si", "Si", "Si", "Si", "Si", "Si", "Si", "Si", "Si", "Si", "Si", "Si", "Si", "Si", "Si", "Si", "Si", "Si", "Si", "Si", "Si", "Si", "Si", "Si", "Si", "Si", "Si", "Si", "Si", "Si", "Si", "Si", "Si", "Si", "Si", "Si", "Si", "Si", "Si", "Si", "Si", "Si", "Si", "Si", "Si", "Si", "Si", "Si", "Si", "Si", "Si", "Si", "Si", "Si", "Si", "Si", "Si", "Si", "Si", "Si", "Si", "Si", "Si", "Si", "Si", "Si", "Si", "Si", "Si", "Si", "Si", "Si", "Si", "Si", "Si", "Si", "Si", "Si", "Si", "Si", "Si", "Si", "Si", "Si", "Si", "Si", "Si", "Si", "Si", "Si", "Si", "Si", "Si", "Y", "Y", "Y", "Y", "S", "S", "S", "S", "S", "S", "S", "Y", "Y", "Y", "Y", "Y", "Y", "Y", "S", "S", "S", "S", "S", "S", "S", "Y", "Y", "Y", "Y", "Y", "Y", "Y", "S", "S", "S", "S", "S", "S", "S"], "cartesian_positions_angstrom": [[-3.829, -2.366, -16.935], [-6.244, 3.837, -16.816], [-7.384, -3.762, -16.824], [-6.858, 0.002, -16.793], [-3.211, 1.423, -16.784], [-2.768, 5.256, -16.755], [-2.186, 9.053, -16.703], [-8.239, -1.731, -15.231], [-3.667, 7.311, -15.23], [-5.158, -4.031, -15.214], [-4.608, -0.348, -15.202], [-7.598, 2.111, -15.167], [-4.119, 3.417, -15.133], [-0.976, 1.171, -15.091], [-1.911, 3.317, -13.516], [-8.254, 4.242, -13.472], [-3.745, -2.28, -13.3], [-5.656, 1.306, -13.271], [-1.961, 5.509, -11.576], [-1.886, -1.093, -11.522], [-5.815, 5.47, -11.506], [-5.766, -1.08, -11.483], [-7.74, -4.366, -11.388], [-3.748, 2.223, -11.37], [-7.679, 2.24, -11.382], [-3.852, 6.644, -10.686], [-7.752, -0.036, -10.685], [-5.758, -3.317, -10.62], [-0.019, 0.029, -10.608], [-3.803, -0.024, -10.583], [-5.727, 3.312, -10.56], [-1.917, 3.41, -10.459], [-3.858, 6.663, -8.304], [-7.689, 0.002, -8.298], [-5.753, -3.318, -8.253], [-9.602, 3.332, -8.246], [-3.848, -0.006, -8.23], [-5.75, 3.323, -8.212], [-1.914, 3.331, -8.145], [-1.925, 7.761, -7.489], [-7.68, 4.45, -7.47], [-3.833, -2.223, -7.464], [-5.774, 1.099, -7.466], [-7.668, -2.204, -7.459], [-1.918, 1.09, -7.452], [-3.847, 4.463, -7.45], [-7.693, -2.221, -5.104], [-1.923, 7.773, -5.104], [-5.77, 1.11, -5.104], [-7.693, 4.442, -5.104], [-1.923, 1.11, -5.104], [-3.846, 4.442, -5.104], [-3.846, -2.221, -5.104], [-5.77, -1.11, -4.318], [-7.693, 2.221, -4.318], [-3.846, 2.221, -4.318], [-5.77, 5.552, -4.318], [-7.693, -4.442, -4.318], [-1.923, 5.552, -4.318], [-1.923, -1.11, -4.318], [-5.77, -1.11, -1.963], [-7.693, 2.221, -1.963], [-3.846, 2.221, -1.963], [-5.77, 5.552, -1.963], [-7.693, -4.442, -1.963], [-1.923, 5.552, -1.963], [-1.923, -1.11, -1.963], [-3.846, 0.0, -1.178], [-5.77, 3.331, -1.178], [-1.923, 3.331, -1.178], [-3.846, 6.662, -1.178], [-5.77, -3.331, -1.178], [-7.693, 0.0, -1.178], [-1.923, 9.993, -1.178], [-3.846, 0.0, 1.178], [-5.77, 3.331, 1.178], [-1.923, 3.331, 1.178], [-3.846, 6.662, 1.178], [-5.77, -3.331, 1.178], [-7.693, 0.0, 1.178], [-1.923, 9.993, 1.178], [-1.923, 1.11, 1.963], [-3.846, 4.442, 1.963], [-7.693, -2.221, 1.963], [-1.923, 7.773, 1.963], [-3.846, -2.221, 1.963], [-5.77, 1.11, 1.963], [-7.693, 4.442, 1.963], [-1.923, 1.11, 4.318], [-3.846, 4.442, 4.318], [-7.693, -2.221, 4.318], [-1.923, 7.773, 4.318], [-3.846, -2.221, 4.318], [-5.77, 1.11, 4.318], [-7.693, 4.442, 4.318], [-7.693, -4.442, 5.104], [-1.923, 5.552, 5.104], [-5.77, -1.11, 5.104], [-7.693, 2.221, 5.104], [-1.923, -1.11, 5.104], [-3.846, 2.221, 5.104], [-5.77, 5.552, 5.104], [-5.76, 5.566, 7.449], [-7.717, 2.208, 7.452], [-3.827, 2.21, 7.46], [-7.715, -4.441, 7.465], [-1.927, -1.123, 7.464], [-5.763, -1.113, 7.47], [-1.942, 5.552, 7.488], [-5.775, 3.326, 8.145], [-5.778, -3.349, 8.209], [-0.016, 0.0, 8.231], [-7.692, -0.01, 8.248], [-3.834, -0.005, 8.257], [-1.929, 3.334, 8.299], [-3.861, 6.673, 8.307], [-5.719, 3.372, 10.461], [-5.788, -3.373, 10.555], [-1.947, 9.946, 10.585], [-7.695, 0.036, 10.612], [-3.848, -0.004, 10.626], [-3.887, 6.661, 10.692], [-2.005, 3.369, 10.684], [-7.668, 4.363, 11.361], [-7.691, -2.223, 11.38], [-5.745, 1.193, 11.391], [-1.915, 1.129, 11.485], [-3.967, -2.227, 11.508], [-1.912, 7.752, 11.527], [-3.923, 4.456, 11.582], [-7.471, -4.437, 13.29], [-1.964, -1.219, 13.29], [-6.301, -0.694, 13.486], [-5.813, 3.318, 13.51], [-7.227, 1.442, 15.093], [-6.854, 5.286, 15.117], [-7.812, -2.347, 15.164], [-4.207, -0.863, 15.204], [-0.736, 0.5, 15.202], [-3.256, 6.841, 15.226], [-3.757, 2.946, 15.248], [-8.705, -0.238, 16.706], [-4.592, 5.039, 16.756], [-8.117, 3.499, 16.781], [-1.562, 2.616, 16.799], [-5.63, -2.655, 16.804], [-5.09, 1.182, 16.832], [-2.096, -1.181, 16.926], [-1.783, 8.451, 18.416], [-5.925, 3.262, 18.413], [-7.023, -4.401, 18.381], [-2.377, 4.695, 18.38], [-3.48, -2.941, 18.445], [-6.516, -0.579, 18.378], [-2.912, 0.906, 18.464], [-6.758, 5.313, 20.049], [-3.202, 6.735, 20.043], [-4.327, -0.863, 20.042], [-7.294, 1.493, 20.038], [-0.688, 0.538, 20.042], [-3.734, 2.947, 20.065], [-7.861, -2.338, 20.014], [-8.089, 3.569, 21.67], [-4.565, 4.977, 21.711], [-5.681, -2.615, 21.682], [-8.67, -0.272, 21.63], [-2.13, -1.173, 21.638], [-5.132, 1.2, 21.718], [-1.515, 2.594, 21.698]]}, "structure_relaxed_in_r2scan": {"lattice_angstrom": [[-1.923, 9.993, 0.0], [-7.693, -6.662, 0.0], [3.917, 0.84, 40.083]], "species": ["Y", "Y", "Y", "Y", "Y", "Y", "Y", "S", "S", "S", "S", "S", "S", "S", "Y", "Y", "Y", "Y", "Si", "Si", "Si", "Si", "Si", "Si", "Si", "Si", "Si", "Si", "Si", "Si", "Si", "Si", "Si", "Si", "Si", "Si", "Si", "Si", "Si", "Si", "Si", "Si", "Si", "Si", "Si", "Si", "Si", "Si", "Si", "Si", "Si", "Si", "Si", "Si", "Si", "Si", "Si", "Si", "Si", "Si", "Si", "Si", "Si", "Si", "Si", "Si", "Si", "Si", "Si", "Si", "Si", "Si", "Si", "Si", "Si", "Si", "Si", "Si", "Si", "Si", "Si", "Si", "Si", "Si", "Si", "Si", "Si", "Si", "Si", "Si", "Si", "Si", "Si", "Si", "Si", "Si", "Si", "Si", "Si", "Si", "Si", "Si", "Si", "Si", "Si", "Si", "Si", "Si", "Si", "Si", "Si", "Si", "Si", "Si", "Si", "Si", "Si", "Si", "Si", "Si", "Si", "Si", "Si", "Si", "Si", "Si", "Si", "Si", "Si", "Si", "Y", "Y", "Y", "Y", "S", "S", "S", "S", "S", "S", "S", "Y", "Y", "Y", "Y", "Y", "Y", "Y", "S", "S", "S", "S", "S", "S", "S", "Y", "Y", "Y", "Y", "Y", "Y", "Y", "S", "S", "S", "S", "S", "S", "S"], "cartesian_positions_angstrom": [[-3.838, -2.392, -16.88], [-6.254, 3.834, -16.775], [-7.383, -3.78, -16.786], [-6.874, -0.021, -16.756], [-3.228, 1.407, -16.752], [-2.77, 5.255, -16.721], [-2.187, 9.05, -16.685], [-8.244, -1.743, -15.22], [-3.659, 7.322, -15.224], [-5.173, -4.045, -15.192], [-4.621, -0.353, -15.192], [-7.616, 2.092, -15.166], [-4.125, 3.431, -15.123], [-1.009, 1.155, -15.091], [-1.909, 3.306, -13.523], [-8.301, 4.214, -13.493], [-3.76, -2.313, -13.269], [-5.654, 1.315, -13.271], [-1.96, 5.534, -11.594], [-1.888, -1.083, -11.537], [-5.808, 5.455, -11.496], [-5.76, -1.079, -11.475], [-7.73, -4.357, -11.387], [-3.756, 2.22, -11.356], [-7.682, 2.239, -11.385], [-3.85, 6.649, -10.687], [-7.745, -0.037, -10.687], [-5.745, -3.317, -10.618], [-0.021, 0.03, -10.618], [-3.798, -0.027, -10.576], [-5.736, 3.304, -10.554], [-1.919, 3.43, -10.481], [-3.858, 6.664, -8.31], [-7.689, 0.007, -8.303], [-5.753, -3.311, -8.253], [-9.601, 3.332, -8.253], [-3.846, -0.004, -8.229], [-5.75, 3.326, -8.21], [-1.914, 3.331, -8.159], [-1.925, 7.761, -7.491], [-7.681, 4.453, -7.47], [-3.83, -2.222, -7.46], [-5.772, 1.1, -7.461], [-7.671, -2.2, -7.462], [-1.916, 1.094, -7.454], [-3.844, 4.465, -7.451], [-7.693, -2.221, -5.104], [-1.923, 7.773, -5.104], [-5.77, 1.11, -5.104], [-7.693, 4.442, -5.104], [-1.923, 1.11, -5.104], [-3.846, 4.442, -5.104], [-3.846, -2.221, -5.104], [-5.77, -1.11, -4.318], [-7.693, 2.221, -4.318], [-3.846, 2.221, -4.318], [-5.77, 5.552, -4.318], [-7.693, -4.442, -4.318], [-1.923, 5.552, -4.318], [-1.923, -1.11, -4.318], [-5.77, -1.11, -1.963], [-7.693, 2.221, -1.963], [-3.846, 2.221, -1.963], [-5.77, 5.552, -1.963], [-7.693, -4.442, -1.963], [-1.923, 5.552, -1.963], [-1.923, -1.11, -1.963], [-3.846, 0.0, -1.178], [-5.77, 3.331, -1.178], [-1.923, 3.331, -1.178], [-3.846, 6.662, -1.178], [-5.77, -3.331, -1.178], [-7.693, 0.0, -1.178], [-1.923, 9.993, -1.178], [-3.846, 0.0, 1.178], [-5.77, 3.331, 1.178], [-1.923, 3.331, 1.178], [-3.846, 6.662, 1.178], [-5.77, -3.331, 1.178], [-7.693, 0.0, 1.178], [-1.923, 9.993, 1.178], [-1.923, 1.11, 1.963], [-3.846, 4.442, 1.963], [-7.693, -2.221, 1.963], [-1.923, 7.773, 1.963], [-3.846, -2.221, 1.963], [-5.77, 1.11, 1.963], [-7.693, 4.442, 1.963], [-1.923, 1.11, 4.318], [-3.846, 4.442, 4.318], [-7.693, -2.221, 4.318], [-1.923, 7.773, 4.318], [-3.846, -2.221, 4.318], [-5.77, 1.11, 4.318], [-7.693, 4.442, 4.318], [-7.693, -4.442, 5.104], [-1.923, 5.552, 5.104], [-5.77, -1.11, 5.104], [-7.693, 2.221, 5.104], [-1.923, -1.11, 5.104], [-3.846, 2.221, 5.104], [-5.77, 5.552, 5.104], [-5.756, 5.566, 7.452], [-7.71, 2.211, 7.454], [-3.825, 2.216, 7.461], [-7.711, -4.44, 7.462], [-1.924, -1.123, 7.46], [-5.761, -1.11, 7.47], [-1.941, 5.552, 7.489], [-5.772, 3.327, 8.159], [-5.772, -3.347, 8.21], [-0.012, -0.0, 8.229], [-7.692, -0.009, 8.252], [-3.826, -0.001, 8.253], [-1.923, 3.334, 8.303], [-3.856, 6.674, 8.31], [-5.7, 3.384, 10.482], [-5.791, -3.365, 10.554], [-1.936, 9.942, 10.576], [-7.69, 0.036, 10.616], [-3.831, -0.009, 10.617], [-3.872, 6.664, 10.687], [-1.997, 3.364, 10.687], [-7.666, 4.371, 11.352], [-7.686, -2.219, 11.386], [-5.725, 1.187, 11.385], [-1.9, 1.124, 11.477], [-3.96, -2.231, 11.493], [-1.892, 7.757, 11.539], [-3.895, 4.467, 11.601], [-7.46, -4.428, 13.295], [-1.981, -1.226, 13.261], [-6.334, -0.666, 13.504], [-5.823, 3.315, 13.515], [-7.23, 1.463, 15.103], [-6.834, 5.302, 15.106], [-7.811, -2.345, 15.17], [-4.222, -0.866, 15.194], [-0.735, 0.501, 15.193], [-3.23, 6.84, 15.22], [-3.756, 2.942, 15.236], [-8.695, -0.221, 16.676], [-4.581, 5.057, 16.714], [-8.118, 3.528, 16.753], [-1.563, 2.629, 16.764], [-5.624, -2.656, 16.779], [-5.074, 1.191, 16.801], [-2.106, -1.161, 16.88], [-1.793, 8.452, 18.415], [-5.931, 3.264, 18.404], [-7.045, -4.393, 18.388], [-2.382, 4.701, 18.38], [-3.473, -2.951, 18.428], [-6.512, -0.578, 18.384], [-2.914, 0.9, 18.45], [-6.766, 5.315, 20.038], [-3.214, 6.733, 20.054], [-4.306, -0.878, 20.039], [-7.299, 1.491, 20.05], [-0.709, 0.544, 20.038], [-3.747, 2.925, 20.052], [-7.866, -2.338, 20.03], [-8.106, 3.555, 21.668], [-4.569, 4.962, 21.703], [-5.682, -2.624, 21.687], [-8.676, -0.28, 21.632], [-2.124, -1.18, 21.648], [-5.138, 1.181, 21.711], [-1.53, 2.583, 21.697]]}}], "notes_on_the_results": {"notes": ["the search could add or remove atoms at the chemical potentials given, as if from a reservoir, and the interface energy includes what that gained; had the two crystals been their only source, with pure elements left over, the same cells would give 0.91 J/m², or less if those elements reacted in turn"]}, "run_times": ["structure search with the learned potential PET-MAD, 3 runs (73 to 169 atoms): 468 to 643 s each on 16 vCPUs (AMD EPYC, Intel Xeon).", "r²SCAN relaxation in our DFT code, 3 runs (73 to 169 atoms): 57 to 138 s each on 16 vCPUs (AMD EPYC).", "r²SCAN single point in our DFT code (73 atoms): 99 s on 16 vCPUs (AMD EPYC).", "r²SCAN single point in our DFT code, 2 runs (73 to 169 atoms): 60 to 205 s each on 16 vCPUs (AMD EPYC)."]}